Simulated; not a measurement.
{"formula": "Ce2RuZn4", "space_group": "P4/nmm", "property": "Mössbauer parameters", "of": {"nucleus": "99Ru"}, "method": {"name": "r²SCAN", "program": "dft", "known_error": "In our tests its isomer shifts missed 11 measured ones by 0.06 mm/s on average, of a range of 1.9."}, "notes": ["The parameters are for atoms at rest. Velocities are for the γ ray of 89.4 keV. The coupling is eQVzz, for the excited level's tabulated quadrupole moment Q of +231 mb (Stone, IAEA, INDC(NDS)-0833, 2021).", "The hyperfine field rests on the calculated magnetic order, leaves out its orbital and dipolar parts, which can be as large, and isn't given as a value. In our tests on two oxides, with parallel spins, it was 0.9 and 2.9 times the measured one.", "The isomer shift is against Ru metal, from the density at the nucleus by a straight line that is fitted to the measured shifts of 11 sites. Four of those are complex ions, which we calculated in salts of our own choice. We haven't compared this nucleus's calculated couplings with measured ones.", "Spin–orbit coupling is left out, which can move the gradients at and beside Ce. In our tests it moved some heavy elements' by next to nothing, and Bi's in Bi₂Se₃ by over half.", "The gradients are those of the magnetic state, whose order, uneven filling of the orbitals or slight distortion can give a site a gradient or an asymmetry that the structure's symmetry forbids.", "The remaining notes are on the crystal's structure and ground state.", "r²SCAN leaves the 4f electron of trivalent Ce at the Fermi level, which can make an insulator a metal. A partly filled 4f shell has several states in r²SCAN, and a calculation can end in one that is up to 0.1 eV per atom above the lowest.", "r²SCAN can give a metal moments that are too large, or that the real one lacks, and can choose the wrong order."], "caution": "The crystal's structure or ground state is in some doubt; see the notes after the results.", "values": {"sites": {"Ru": {"isomer_shift_mm_per_s": -0.4, "quadrupole_coupling_mm_per_s": 1.66, "Vzz_1e21_V_per_m2": 21.4, "asymmetry": 0.01, "Vzz_axis": "along c (towards a neighbouring Ce)", "contact_hyperfine_field_T": null}}}, "structure": {"origin_choice": 2, "cell": {"a": 7.143, "c": 5.164}, "sites": [["Ce", "2a", 0.75, 0.25, 0], ["Ce", "2c", 0.25, 0.25, 0.2166], ["Ru", "2b", 0.75, 0.25, 0.5], ["Zn", "8j", 0.0665, 0.0665, 0.7047]], "relaxed_in": "r²SCAN", "starting_structure": "a calculated one from the Materials Project"}, "ground_state": {"method": "r²SCAN", "program": "dft", "energy_above_hull_meV_per_atom": 0, "magnetic_order": "antiferromagnetic", "kind_of_order_is_decided_in_this_method": false}, "notes_on_the_results": {"notes": ["At Ru the calculation gives a contact hyperfine field of size 1.2 T.", "By Löwdin's projections, Ru's d orbitals hold 7.63 electrons, and dxy + dx²−y² − (dxz + dyz)/2 − dz² is +0.12, with z along the axis of Vzz. These counts move charge from anions to cations, so they compare only between sites with like neighbours, and to about 0.03 electron. A positive imbalance makes Vzz more positive, but uneven p orbitals, which aren't counted, often outweigh it.", "The remaining notes are on the crystal's structure and ground state.", "The magnetic order is undecided, since the states that were compared may fill their orbitals differently."]}, "run_times": {"this_property": ["r²SCAN single point with electric field gradients, 3 runs (28 atoms, spin-polarised): from 8.0 min (192 k-points) to 17 min (96 k-points) on 16 vCPUs (AMD EPYC), summing to 40 min.", "r²SCAN single point (28 atoms, 192 k-points, spin-polarised): 9.3 min on 16 vCPUs (AMD EPYC).", "Together these used 13 vCPU-hours."]}}